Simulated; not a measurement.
{"formula": "Ta6CN", "space_group": "P-31c", "property": "optical response and colour of a metal", "method": {"name": "r²SCAN", "program": "dft", "known_error": "In our tests on 21 metals, its reflectance near 633 nm missed the measured one by 4 percentage points in the median, but by 19 to 28 in copper, TiN and AuAl₂, and in an earlier test by 38 in VN."}, "notes": ["The spectrum is that of independent particles, without local fields or spin–orbit coupling. The free electrons' damping isn't calculated, but taken as 0.1 eV. The transitions between bands are smeared by 0.1 eV, and their lifetimes, which would smooth peaks and dips, are left out.", "A reflectance is a flat surface's at normal incidence, and the colour is that of its mirror reflection in daylight. They and ε are means over polarisations. The film is free-standing and has that mean ε, and the sunlight is AM1.5G. The sphere is far smaller than the wavelength, and a value for a range is a mean over photon energy.", "The lowest plasmon is taken as the first energy at which ε₁ rises through zero with an ε₂ under 2, or under 5 if that zero is sharp. The strongest peak of energy loss can lie far higher. Over 8 eV ε₁ often grazes zero, so the plasmon can be many eV wide, and another zero could have counted. Its energy hasn't been tested against measurement."], "structure": {"cell": {"a": 5.262, "c": 9.952}, "sites": [["Ta", "12i", -0.0002, 0.3333, 0.6242], ["C", "2c", "1/3", "2/3", 0.25], ["N", "2b", 0, 0, 0]], "relaxed_in": "r²SCAN", "starting_structure": "a calculated one from the Alexandria database"}, "values": {"unscreened_plasma_energy_of_free_electrons_eV": 2.64, "least_unscreened_plasma_energy_over_polarisations_eV": 2.53, "polarisation_of_plasmon_and_onset": "along c", "lowest_plasmon_eV": 22.56, "interband_onset_eV": null, "reflectance_percent": {"450 nm": 54, "550 nm": 53, "633 nm": 53, "650 nm": 53}, "permittivity_at_633_nm": {"ε1": 6.0, "ε2": 24}, "interband_ε2": {"0.5 eV": 73, "0.75 eV": 42, "1 eV": 39, "1.25 eV": 29, "1.5 eV": 27, "2 eV": 24, "3 eV": 18, "5 eV": 9.8}, "colour_CIELAB": {"L*": 78, "a*": -1, "b*": -1, "C*": 1}, "sunlight_absorbed_by_an_opaque_piece_percent": 43, "daylight_through_a_10_nm_film_percent": 18, "width_of_hyperbolic_range_eV": 0.0, "absorption_of_a_small_sphere_in_water_um2_per_um3": {"400 to 700 nm": 11, "700 to 1350 nm": 4.6}, "mean_interband_ε2_from_800_to_2500_nm": 39}, "ground_state": {"method": "r²SCAN", "program": "dft", "energy_above_hull_meV_per_atom": 108, "magnetic_order": "none"}, "notes_on_the_results": {"notes": ["The free electrons' plasma energy is 2.64 eV (2.5 across c and 2.9 along c). The plasmon is given for light polarised along c, where the crystal conducts best. That polarisation's ε₁ first rises through zero at 1.02 eV, but with an ε₂ of 25 that is too damped to count as a plasmon. The lowest zero that is sharp, or has little loss, is the plasmon at 22.56 eV.", "For light polarised along c, the ε₂ of the transitions between bands is already over 1 at 0.3 eV, the lowest energy that is looked at, so no onset is given. A clear window, in which it stays under 1 just above the plasmon, is looked for only where the plasmon lies under 5 eV.", "The absorption of a small sphere of it in water has no strong, clear peak between 0.5 and 5 eV, but rises to 49 μm² per μm³ by 5 eV. The sphere's plasmon needs ε₁ near −3.5 and a small ε₂.", "From 3.06 eV to 4.58 eV, ε₁ is negative for one polarisation and positive for another, and that is the widest of several such stretches. But to count as hyperbolic it has to be larger in size than ε₂ in both, and no such range is 0.05 eV wide. Within that stretch it comes nearest at 3.92 eV, where ε is −1.5 + 13i across c and 2.4 + 13i along c."]}, "run_times": {"this_property": ["r²SCAN single point with independent-particle optics (16 atoms, 320 k-points, 133 empty bands, k·p interpolation between the k-points): 43 min on 16 vCPUs (AMD EPYC)."]}}